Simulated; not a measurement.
{"formula": "Rb3Na2TlBi2", "space_group": "P3m1", "property": "Bader charges", "method": {"name": "r²SCAN+rVV10, with Bader's analysis of the density", "program": "our DFT code", "known_error": "In our tests on over 100 crystals, our DFT code's and VASP's mean charges of an element differed by 0.01 e in the median, and by about 0.3 e at most, in perchlorates, where our DFT code's match a calculation with all the electrons."}, "notes": ["Sites are numbered by element in the order of the structure's list, and are given only where an element's atoms differ by 0.05 e or more.", "A Bader charge is not an oxidation state: in a salt it's usually smaller, and in an alloy it also counts how the atoms share the space.", "Our own script averages the atoms' charges, and gives any maximum of the density on a bond between two like atoms of a non-metal or metalloid to those atoms.", "The values leave out spin–orbit coupling.", "The remaining notes are on the crystal's structure and ground state.", "The ground state's two gaps alone don't show whether spin–orbit coupling has inverted the bands.", "Without spin–orbit coupling, the gap in r²SCAN+rVV10 of a compound of Pb, Bi or Po can be far wider than the real one, as it is in PbTe and Bi₂Te₃.", "With spin–orbit coupling a gap in r²SCAN+rVV10 is usually too narrow, unless the bands are inverted, so it needn't be nearer the real one than the gap without."], "structure": {"cell": {"a": 5.643, "c": 11.551}, "sites": [["Rb", "1a", 0, 0, 0], ["Rb", "1a", 0, 0, 0.3346], ["Rb", "1b", "1/3", "2/3", 0.5161], ["Na", "1c", "2/3", "1/3", 0.1638], ["Na", "1c", "2/3", "1/3", 0.7201], ["Tl", "1b", "1/3", "2/3", 0.8326], ["Bi", "1a", 0, 0, 0.6819], ["Bi", "1b", "1/3", "2/3", 0.1699]], "relaxed_in": "r²SCAN+rVV10", "starting_structure": "a calculated one from the Open Quantum Materials Database"}, "values": {"mean_charges_e": {"Rb": 0.67, "Na": 0.76, "Tl": -0.08, "Bi": -1.73}, "charges_of_unlike_sites_e": {"Bi1": -1.55, "Bi2": -1.91}, "mean_basin_volumes_Å3": {"Rb": 33.2, "Na": 13.7, "Tl": 45.3, "Bi": 72.0}}, "ground_state": {"method": "r²SCAN+rVV10", "program": "our DFT code", "energy_above_hull_meV_per_atom": 45, "magnetic_order": "none"}, "run_times": {"this_property": ["Our DFT code, r²SCAN+rVV10 single point with Bader charges (8 atoms, 196 k-points): 28 s on 4 vCPUs (Intel Xeon)."]}}